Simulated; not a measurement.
{"formula": "Fe2B", "space_group": "I4/mcm", "property": "relaxed structure and ground state", "method": {"name": "vdW-DF2", "program": "VASP 6.6.1", "in_general": "The crystal is relaxed with density functional theory in VASP, a plane-wave PAW code, using vdW-DF2, a nonlocal van der Waals functional, with spin. DFT starts from a learned potential's guess (PET-MAD or PET-OMat) where that lies near the starting structure, and from the starting structure too where the guess goes far. A few collinear magnetic orders are tried wherever a moment survives, and the relaxation keeps the starting symmetry unless such an order lowers it. All this is at 0 K, for perfectly ordered crystals, without zero-point energy, spin–orbit coupling or a Hubbard U. VASP gives the energies, forces and stresses, and our own optimiser moves the atoms and the cell, with the stress corrected for the finite cutoff.", "caveats": ["This functional's exchange is a GGA's, which makes a magnetic insulator's gap far too narrow, or closes it. In our test rev-vdW-DF2 gave NiCl₂ 1.0 eV, where HSE06 gave 4.2."]}, "notes": ["This functional's exchange is a GGA's, which makes a magnetic insulator's gap far too narrow, or closes it. In our test rev-vdW-DF2 gave NiCl₂ 1.0 eV, where HSE06 gave 4.2."], "structure": {"cell": {"a": 5.135, "c": 4.331}, "sites": [["Fe", "8h", 0.1679, 0.6679, 0], ["B", "4a", 0, 0, 0.25]], "relaxed_in": "vdW-DF2", "starting_structure": "a measured one from the Crystallography Open Database", "before_relaxation": {"space_group": "I4/mcm", "cell": {"a": 5.109, "c": 4.249}, "sites": [["Fe", "8h", 0.1661, 0.6661, 0], ["B", "4a", 0, 0, 0.25]]}}, "values": {"volume_Å3_per_atom": 9.52, "density_g_per_cm3": 7.12, "formation_energy_eV_per_atom": -0.138, "band_gap_eV": 0.0, "magnetic_order": "ferromagnetic", "net_spin_moment_μB_per_formula_unit": 3.77, "largest_atomic_spin_moment_μB": 1.95}, "measured": ["Measured at an unlisted temperature: a = 5.109 Å and c = 4.249 Å (Anisotropy in single-crystal refractory compounds, Proceedings of an international symposium 1, 3, 1968; COD 1511153). The relaxed volume is 3.0% larger. In the measured cell, the relaxed fractional coordinates put every atom within 0.02 Å of its measured place."], "notes_on_the_results": {"notes": ["Relaxed Fe₂B: space group I4/mcm, 6 atoms in the primitive cell, 9.52 Å³ per atom, 7.12 g/cm³", "Neighbours: Fe has 4 B at 2.20 Å and 11 Fe at 2.44 to 2.77 Å. B has 2 B at 2.17 Å and 8 Fe at 2.20 Å.", "Formation energy: −0.138 eV per atom, from ferromagnetic bcc Fe (space group Im-3m) and α-rhombohedral B (space group R-3m).", "Magnetism: ferromagnetic, with a net moment of 3.77 μB per formula unit (μ₀M = 1.539 T). The moments within atomic spheres, whose radii are about 0.4 of each atom's shortest bond and so grow with it, are Fe 1.95, B −0.13 μB.", "This is the lowest state found from 16 collinear starts. On the structure relaxed from parallel spins, rougher runs with fewer k-points give the states these energies in meV per Fe, by the share of Fe–Fe pairs that are opposed: parallel, 0; none at 2.44 Å, half at 2.47 Å and none at 2.70 Å, +84; none at 2.44 Å, half at 2.47 Å and half at 2.70 Å, +106; none at 2.44 Å, half at 2.47 Å and half at 2.70 Å (0.2 to 2.0 μB on Fe), +113; all at 2.44 Å, none at 2.47 Å and half at 2.70 Å, +140. With each relaxed and with the full k-points, the best other state of short period lies 95 meV per Fe higher. An order that turns over less often, as with two layers up and two down, or unevenly, as with one spin in four, lies closer to parallel spins, at +84 meV per Fe in the rougher runs, but isn't counted as the best other state. The list leaves out further states, from +147 up.", "Band gap (vdW-DF2): none, so it is a metal. The density of states at the Fermi level, averaged over about 0.1 eV, is 0.76 per eV per atom. Its spin polarisation is 24%, in favour of the minority spin."]}, "run_times": {"this_calculation": ["VASP, vdW-DF2 single point, 20 runs: from 35 s (6 atoms, 360 k-points, light settings) to 45 min (12 atoms, 180 k-points, spin-polarised, light settings) on 16 vCPUs (AMD EPYC), summing to 91 min.", "VASP, vdW-DF2 single point (24 atoms, 108 k-points, spin-polarised, light settings): 5.6 min on 32 vCPUs (AMD EPYC).", "The learned potential PET-OMat, finite-difference Hessian to precondition DFT's relaxation, 3 runs: from 8 s (6 atoms) to 9 s (12 atoms) on 4 vCPUs (AMD EPYC), summing to 26 s.", "VASP, vdW-DF2 relaxation, 3 runs (spin-polarised): from 3.0 min (6 atoms, 7×7×7 k-mesh, 4 steps) to 13 min (12 atoms, 180 k-points, 4 steps) on 16 vCPUs (AMD EPYC), summing to 20 min.", "VASP, vdW-DF2 single point with band energies (6 atoms, 768 k-points, bands at 216 k-points, spin-polarised): 2.2 min on 16 vCPUs (AMD EPYC).", "Together these used 33 vCPU-hours."]}}